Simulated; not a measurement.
{"formula": "CsMgPS4", "space_group": "P2_1/m", "property": "effective masses", "method": {"name": "r²SCAN+rVV10 without spin–orbit coupling or phonons, as the bare bands' conductivity masses, averaged over each edge's carriers at 300 K", "program": "The DFT code and BoltzTraP2 26.3.1", "known_error": "In our tests against HSE06 with spin–orbit coupling, r²SCAN's mean masses were 8% off for the electrons of 12 semiconductors and 13% off for the holes of nine, which were mostly too light."}, "notes": ["A carrier's mass is the harmonic mean over directions.", "The distance to the next band is the least at one k-point, among the states within 0.1 eV of the edge.", "Values are capped at 50 mₑ. A heavier mass is only rough, and the interpolation's noise can make it far too light.", "The remaining notes are on the crystal's structure and ground state.", "The gap in r²SCAN+rVV10 is typically 20 to 30% too narrow, by our tests."], "values": {"electron_mass_mₑ": 0.71, "electron_masses_by_direction_mₑ": {"along b": 0.45, "at 16° from [10−1]": 0.73, "at 8° from [101]": 1.6}, "electron_density_of_states_mass_mₑ": 0.76, "effective_density_of_conduction_states_at_300_K_per_cm3": 1.6e+19, "conduction_bottom_at": "Γ", "distance_to_the_next_conduction_band_eV": 0.52, "hole_mass_mₑ": 1.7, "hole_masses_by_direction_mₑ": {"along b": 0.6, "along a": 11, "normal to the ab plane": "over 50"}, "hole_density_of_states_mass_mₑ": 4.9, "effective_density_of_valence_states_at_300_K_per_cm3": 2.8e+20, "valence_top_at": "Γ", "distance_to_the_next_valence_band_eV": 0.08}, "structure": {"cell": {"a": 6.054, "b": 6.691, "c": 9.142, "beta": 108.89}, "sites": [["Cs", "2e", 0.2391, 0.25, 0.4372], ["Mg", "2e", 0.2717, 0.25, 0.9546], ["P", "2e", 0.7096, 0.25, 0.8426], ["S", "2e", 0.8994, 0.25, 0.6953], ["S", "2e", 0.9353, 0.25, 0.0612], ["S", "4f", 0.4878, 0.0083, 0.8094]], "relaxed_in": "r²SCAN+rVV10", "starting_structure": "a calculated one from the Alexandria database"}, "ground_state": {"method": "r²SCAN+rVV10", "program": "dft", "energy_above_hull_meV_per_atom": 18, "magnetic_order": "none"}, "notes_on_the_results": {"notes": ["Holes, whose edge lies at Γ: 0.60 mₑ along b, 10.7 along a and 82 normal to the ab plane, with a harmonic mean of 1.69. Their density-of-states mass, with all bands and valleys, is 4.94 mₑ. At the edge's own wavevector, the next band lies 0.23 eV lower. Among the states within 0.1 eV of the edge, that vertical distance falls to about 0.08 eV."]}, "run_times": {"this_property": ["r²SCAN+rVV10 single point with band energies, 5 runs (14 atoms, 24 k-points): from 9 s (bands at 187 k-points) to 19 s (bands at 320 k-points) on 16 vCPUs, summing to 70 s.", "BoltzTraP2, band interpolation and Boltzmann transport (14 atoms, 6 bands, 474 irreducible k-points): 5 s on 4 vCPUs (Intel Xeon).", "Together these used 19 vCPU-minutes."]}}